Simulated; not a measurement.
{"conductor": "WSi2 (C11b)", "boundary": "(113)[1-10] symmetric tilt boundary", "disorientation_deg": 82, "series": ["The resistance of grain boundaries in WSi2 (C11b): symmetric tilt about [1-10]", "The resistance of grain boundaries in WSi2 (C11b): twins by 180° about the boundary's normal", "The resistance of the (113)[1-10] symmetric tilt boundary in C11b conductors"], "method": "Landauer transmission at zero bias between two semi-infinite perfect crystals, from plane-wave PAW DFT in our DFT code, in r²SCAN, PBEsol, LAK (the meta-GGA of Lebeda, Aschebrock and Kümmel) and PBEsol+SOC (with spin–orbit coupling), all on one structure. The junction's potential comes from a slab of 243 atoms, with about 25 Å or more of each crystal, k-points that span 38 Å or more, a Gaussian smearing of 0.1 eV and no search for lower electronic states. In r²SCAN, PBEsol and LAK the program then solved that slab again with Fermi–Dirac occupations at 300 K, on k-points that it chose for an error of 1% in the resistance (155 inequivalent ones in r²SCAN, where the table of runs counts the first run's). Each crystal's potential comes from a bulk run of its own. The plane waves fade out smoothly around 330 eV in r²SCAN, 330 eV in PBEsol, 570 eV in LAK and 330 eV in PBEsol+SOC. The conductance per area, G, is averaged over the electrons' energies at 300 K, with the atoms at rest, and is summed over 581 inequivalent k-points in r²SCAN, which the program refined. With G₁ and G₂ the perfect crystals' ballistic conductances, the specific resistance is 1/G − (1/G₁ + 1/G₂)/2, a formula that takes the arriving electrons' directions to be randomised. 1 fΩ m² is 10⁻¹⁵ Ω m². In PBEsol+SOC we left out the program's second self-consistent run, at 300 K and on refined k-points.", "structure_found_by": "The clean boundary is flat, ordered and at 0 K. 543 trials on interatomic potentials, ranked by the learned potential PET-MAD, proposed its forms, at the crystal's own composition. r²SCAN relaxed the best in a periodic bicrystal, whose boundaries are about 12 Å apart, and this is the lowest that ended soundly, or the simplest that ties with it. It was then set between two perfect crystals at r²SCAN's lattice, which were held at the offset of that bicrystal's grains, and r²SCAN relaxed the 20 Å between them again, in a slab with about 7 Å or more of each.", "tests": "On 15 ordered grain boundaries in 11 conductors, 25 Å of each crystal in the slab changed the resistance by at most 0.5%. Relaxing a region about 10 Å thicker around each of those boundaries changed its resistance by at most 2%. As a second code, SIESTA with TBtrans repeated 200 of our smaller ordered boundaries in PBEsol, on the same structures and by the same formula. Of those, 95 had a guest, and 183 were drawn at random. It gave no result on 2 more. Our DFT code's whole resistance differed from SIESTA's by a median 1.3%, and by at most 20%.", "lab_check": "We found no usable measurement of the resistance of a boundary or fault in such a compound. On elemental metals' clean boundaries this method missed its lab check, as in earlier studies, since real polycrystals resisted up to several times as much.", "doubts": ["Some of these results are doubtful; see the notes after them."], "results": {"r²SCAN": {"specific_resistance_fOhm_m2": 23.3, "conductance_per_fOhm_m2": 0.03349, "perfect_crystal's_ballistic_conductance_per_fOhm_m2": 0.152, "percent_of_channels_reflected": 78.0, "program's_estimate_of_the_k_sum's_error_in_the_conductance_percent": 0.8}, "PBEsol": {"specific_resistance_fOhm_m2": 20.6, "conductance_per_fOhm_m2": 0.03744, "perfect_crystal's_ballistic_conductance_per_fOhm_m2": 0.165, "percent_of_channels_reflected": 77.3, "program's_estimate_of_the_k_sum's_error_in_the_conductance_percent": 0.8}, "LAK": {"specific_resistance_fOhm_m2": 24.6, "conductance_per_fOhm_m2": 0.03179, "perfect_crystal's_ballistic_conductance_per_fOhm_m2": 0.145, "percent_of_channels_reflected": 78.1, "program's_estimate_of_the_k_sum's_error_in_the_conductance_percent": 0.8}, "PBEsol+SOC": {"specific_resistance_fOhm_m2": 18.4, "conductance_per_fOhm_m2": 0.04049, "perfect_crystal's_ballistic_conductance_per_fOhm_m2": 0.16, "percent_of_channels_reflected": 74.6, "program's_estimate_of_the_k_sum's_error_in_the_conductance_percent": 1.0}}, "range_across_methods_as_percent_of_their_mean": 28.3, "resistivity_that_one_such_boundary_across_a_line_every_10_nm_would_add_uOhm_cm": {"r²SCAN": 233, "PBEsol": 206, "LAK": 246, "PBEsol+SOC": 184}, "copper_calculated_likewise": {"boundary": "Σ5 (210)[001] symmetric tilt boundary", "specific_resistance_fOhm_m2": {"r²SCAN": 0.142, "PBEsol": 0.14, "LAK": 0.146}, "this_boundary's_over_that": {"r²SCAN": 160, "PBEsol": 150, "LAK": 170}}, "the_boundary": {"about": "In r²SCAN, for the clean boundary in the periodic bicrystal. A bond joins unlike atoms within 3.27 Å. An atom is disturbed if its neighbours lie, as a root mean square, over a tenth of the shortest bond from their places in either grain.", "lattice_constants_A": [3.212, 3.212, 7.804], "energy_J_m2": 2.136, "excess_volume_A3_per_A2": 0.48, "repeat's_area_A2": 47.1, "the_boundary's_plane_is": "a mirror", "disturbed_atoms_per_nm2": 31.9, "net_bonds_missing_per_nm2": 12.8, "shortest_distances_A": {"bicrystal": {"Si–Si": 2.31, "Si–W": 2.5, "W–W": 2.51}, "bulk": {"Si–Si": 2.58, "Si–W": 2.61, "W–W": 3.21}}}, "its_electrons": {"method": "r²SCAN", "percent_reflected_at_0.15_eV_below_the_Fermi_level_at_it_and_0.15_eV_above": [74, 78, 73], "least_and_most_Bader_charge_e": {"between_the_crystals": {"Si": [-0.18, 0.05], "W": [0.08, 0.41]}, "in_the_lower_crystal": {"Si": -0.04, "W": 0.08}}}, "structure": {"repeat_in_the_plane_A": [[4.5419, 0.0, 0.0], [-2.2709, 10.3592, 0.0]], "lower_crystal": {"fills_the_heights_below_A": 2.379, "vectors_A": [[-4.5419, 0.0, 0.0], [-2.2709, -10.3592, 0.0], [0.0, -4.4328, 0.8554]], "atoms_A": [["W", 2.271, 7.372, 2.807], ["Si", 2.271, 5.404, 4.526], ["Si", 2.271, 3.462, 6.221]]}, "atoms_between_A": [["Si", 2.271, 0.464, 2.798], ["W", 2.271, 7.366, 2.809], ["Si", 0.0, 3.905, 2.814], ["Si", 0.0, 6.391, 3.652], ["W", 2.271, 2.929, 3.664], ["Si", 2.271, 9.832, 3.671], ["Si", 0.0, 1.955, 4.513], ["W", 0.0, 8.859, 4.519], ["Si", 2.271, 5.395, 4.52], ["Si", 2.271, 7.883, 5.365], ["W", 0.0, 4.415, 5.374], ["Si", 2.271, 0.961, 5.396], ["Si", 2.271, 3.439, 6.219], ["Si", 0.0, 6.883, 6.226], ["W", 0.0, -0.008, 6.231], ["W", 2.271, 5.902, 7.057], ["Si", 0.0, 9.373, 7.084], ["Si", 0.0, 2.45, 7.115], ["Si", 0.0, 4.949, 7.946], ["Si", 2.271, 8.391, 7.96], ["W", 2.271, 1.473, 7.969], ["Si", 2.271, 3.919, 8.763], ["W", 0.0, 7.417, 8.774], ["Si", 0.0, 0.492, 8.795], ["Si", 2.271, 6.429, 9.627], ["Si", 0.0, 9.877, 9.699], ["W", 0.0, 2.927, 9.716], ["Si", 0.0, 5.428, 10.472], ["W", 2.271, 8.861, 10.483], ["Si", 2.271, 2.009, 10.665], ["W", 2.271, 4.473, 11.202], ["Si", 0.0, 7.931, 11.288], ["Si", 0.0, 0.904, 11.305], ["Si", 0.0, 3.708, 12.457], ["Si", 2.271, 6.969, 12.457], ["W", 0.0, 10.296, 12.457], ["Si", 0.0, 0.904, 13.609], ["Si", 0.0, 7.931, 13.626], ["W", 2.271, 4.473, 13.712], ["Si", 2.271, 2.009, 14.249], ["W", 2.271, 8.861, 14.432], ["Si", 0.0, 5.428, 14.442], ["W", 0.0, 2.927, 15.198], ["Si", 0.0, 9.877, 15.215], ["Si", 2.271, 6.429, 15.287], ["Si", 0.0, 0.492, 16.119], ["W", 0.0, 7.417, 16.14], ["Si", 2.271, 3.919, 16.151], ["W", 2.271, 1.473, 16.945], ["Si", 2.271, 8.391, 16.954], ["Si", 0.0, 4.949, 16.968], ["Si", 0.0, 2.45, 17.799], ["Si", 0.0, 9.373, 17.83], ["W", 2.271, 5.902, 17.857], ["Si", 0.0, 6.883, 18.688], ["Si", 2.271, 3.439, 18.695], ["W", 0.0, -0.008, 18.683], ["Si", 2.271, 0.961, 19.518], ["W", 0.0, 4.415, 19.54], ["Si", 2.271, 7.883, 19.549], ["Si", 2.271, 5.395, 20.394], ["W", 0.0, 8.859, 20.395], ["Si", 0.0, 1.955, 20.401], ["Si", 2.271, 9.832, 21.243], ["W", 2.271, 2.929, 21.25], ["Si", 0.0, 6.391, 21.262], ["Si", 0.0, 3.905, 22.1], ["W", 2.271, 7.366, 22.105], ["Si", 2.271, 0.464, 22.116]], "upper_crystal": {"fills_the_heights_above_A": 22.535, "vectors_A": [[4.5419, 0.0, 0.0], [2.2709, 10.3592, 0.0], [0.0, 4.4328, 0.8554]], "atoms_A": [["W", 0.0, 2.987, 15.264], ["Si", 0.0, 4.955, 16.983], ["Si", 0.0, 6.897, 18.678]]}}, "notes_on_the_results": {"doubts": ["In r²SCAN, PBEsol, LAK and PBEsol+SOC: a crystal has few channels. ", "In the transmission's longer slab r²SCAN leaves a force of 0.22 eV/Å on a relaxed atom."]}, "run_times": ["r²SCAN relaxation between two leads, in our DFT code (117 atoms): 14 s on one H200.", "r²SCAN transmission in our DFT code (243 atoms): 383 s on one H200.", "PBEsol transmission in our DFT code (243 atoms): 402 s on one H200.", "LAK transmission in our DFT code (243 atoms): 2,151 s on one H200.", "transmission in our DFT code, with no result as it passed its time limit: 7,204 s on one H200.", "PBEsol+SOC transmission in our DFT code, in which at least one calculation stopped for want of memory (243 atoms): 887 s on 32 vCPUs (AMD EPYC).", "PBEsol+SOC transmission in our DFT code (243 atoms): 481 s on one H200."]}